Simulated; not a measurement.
{"formula": "Bi2Mo3O12", "space_group": "P2_1/c", "property": "surface energy and band edges", "of": {"face": "(0 1 1)", "termination": "O (out of MoO), with BiMoO2 at 1.69 Å, O at 1.98 Å, BiO3 at 2.16 Å, O at 2.41 Å, Mo (out of MoO) at 2.67 Å and BiO4 at 3.04 Å beneath it as cut"}, "method": {"name": "r²SCAN on a slab", "program": "dft"}, "notes": ["The cut isn't flat, but goes round some atoms.", "The cut breaks 6.6 Bi–O (2.23 to 2.61 Å) bonds per nm², besides 6.6 Bi–O (2.70 to 2.90 Å) contacts, for the two new faces together.", "The slab is bare and stoichiometric. A learned potential (PET-OMat) chose its cut and starting positions, from which r²SCAN relaxed it, with its middle held.", "The values leave out spin–orbit coupling.", "The remaining notes are on the crystal's structure and ground state.", "With spin–orbit coupling a gap in r²SCAN is usually too narrow, so it needn't be nearer the real one than the gap without."], "caution": "Some of these results are doubtful; see the notes after them.", "values": {"surface_energy_J_per_m2": null, "ionisation_energy_eV": null, "electron_affinity_eV": null}, "structure": {"cell": {"a": 7.709, "b": 11.463, "c": 11.951, "beta": 114.61}, "sites": [["Bi", "4e", 0.09, 0.1294, 0.4181], ["Bi", "4e", 0.2634, 0.6329, 0.7562], ["Mo", "4e", 0.0435, 0.6139, 0.4191], ["Mo", "4e", 0.2601, 0.1321, 0.8006], ["Mo", "4e", 0.4241, 0.6501, 0.1073], ["O", "4e", 0.0444, 0.2087, 0.8007], ["O", "4e", 0.0606, 0.0542, 0.2394], ["O", "4e", 0.1276, 0.2108, 0.0783], ["O", "4e", 0.1345, 0.5493, 0.5777], ["O", "4e", 0.1564, 0.0584, 0.6603], ["O", "4e", 0.2219, 0.6962, 0.1489], ["O", "4e", 0.2319, 0.7043, 0.4328], ["O", "4e", 0.2962, 0.5606, 0.9791], ["O", "4e", 0.3035, 0.0289, 0.9111], ["O", "4e", 0.3754, 0.2069, 0.4284], ["O", "4e", 0.4568, 0.0503, 0.2799], ["O", "4e", 0.4881, 0.185, 0.7973]], "relaxed_in": "r²SCAN", "starting_structure": "a calculated one from the Materials Project", "slab": {"atoms": 204, "thickness_A": 23.7, "surface_cell": {"a": 7.71, "b": 16.03, "gamma": 80.2}}}, "ground_state": {"method": "r²SCAN", "program": "dft", "energy_above_hull_meV_per_atom": 0, "magnetic_order": "none"}, "notes_on_the_results": {"notes": ["More than 3.5 Å below the face, neighbouring atoms move 0.5 Å against each other as the slab relaxes, so it may no longer be a piece of this crystal. So its figures are unreliable, and none is given as a value.", "The remaining notes are on the crystal's structure and ground state.", "The ground state's band edges weren't searched for again with spin–orbit coupling, so its gap with that may be too wide.", "Without spin–orbit coupling, a wide gap in r²SCAN of an oxide of Bi is typically within about 10% of the measured edge of absorption."], "on_the_method": {"known_error": "None applies, since it gives no value."}}, "run_times": {"this_property": ["The learned potential PET-OMat, first guess at the structure, which DFT may not use (68 atoms): 25 s on 4 vCPUs (AMD EPYC).", "The learned potential PET-OMat, screening and relaxations of candidate slabs, 5 runs: from 8 s (at most 128 atoms) to 14 min (at most 200 atoms, 6 faces) on 16 vCPUs, summing to 31 min.", "r²SCAN relaxation in a fixed cell, 6 runs (cell with vacuum): from 37 s (68 atoms, 6 k-points, 8 steps) to 3.2 min (204 atoms, 3 k-points, 9 steps) on 16 vCPUs (AMD EPYC), summing to 13 min.", "r²SCAN single point, 11 runs: from 17 s (68 atoms, 18 k-points) to 2.1 min (204 atoms, 6 k-points, cell with vacuum) on 16 vCPUs (AMD EPYC), summing to 8.3 min.", "r²SCAN single point with band energies, 4 runs: from 15 s (68 atoms, 12 k-points, bands at 1 k-point) to 5.2 min (204 atoms, 6 k-points, bands at 17 k-points, cell with vacuum) on 16 vCPUs (AMD EPYC), summing to 10 min.", "HSE06 single point with band energies (68 atoms, 6 k-points, bands at 3 k-points): 70 s on 32 vCPUs (AMD EPYC).", "HSE06 single point, 2 runs (68 atoms, 4 k-points, cell with vacuum): 1.9 to 2.2 min each on 16 vCPUs (AMD EPYC).", "Together these used 18 vCPU-hours.", "These runs were for 3 cuts of its faces together."]}}